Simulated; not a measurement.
{"formula": "Ga2V2O7", "space_group": "C2/c", "property": "lattice thermal conductivity", "of": {"temperature_K": 300}, "method": {"name": "the phonons' Boltzmann equation with three-phonon, four-phonon and isotope scattering but none by spins, and wave-like tunnelling between branches, on forces from r²SCAN+U", "program": "The DFT code, phono3py 4.13 and FourPhonon 1.3, with our own scripts for the force constants", "known_error": "In our test of r²SCAN near 300 K on 44 crystals that are bonded in three dimensions, it lay typically 13% above single crystals' measured values and 50% above polycrystals', and one in ten was off by a factor of 2. None of those was a metal or a magnet, or held hydrogen."}, "notes": ["The crystal is taken as perfectly ordered, and any mixing of its elements on one kind of site, as in a solid solution, would usually lower the conductivity, and greatly if their masses differ widely.", "The conductivity is a mean over directions, for the perfect lattice as it is at 0 K, whether or not that survives to this temperature.", "The force constants were fitted to the forces in 68 randomly displaced supercells, with Born charges found by perturbation theory with PBEsol+U, on the crystal as relaxed in that, with a U of 2.4 eV on V.", "The forces are those of the ferromagnetic state that was calculated, at 0 K. Heat that the spins carry is left out, and so is their scattering of phonons. That scattering would lower the lattice's part, above all where the spins are disordered. In our test at 300 K, MnF₂, MnO and MnTe, and NiO and Fe₂O₃ with a U, came out at 0.7 to 1.4 times their measured conductivities, but Cr₂O₃ at 3.4 times.", "The strongest bonds set the cubic forces' share, which says little of a loosely held atom.", "The carriers' medians are weighted by the heat that each mode carries, and that of the free path needn't be the product of the other two. These medians follow whichever modes still carry the heat, so more scattering can raise them.", "Branches are counted from the lowest at each wavevector.", "The phonons' mesh has 350 wavevectors, and a listed mode's share of the heat is that of all its equivalent wavevectors together. The modes nearest Γ also stand for the longer waves that the mesh misses, so their shares, and those of the lowest frequencies, depend on the mesh.", "Tunnelling between branches is in the conductivity, and is left out of the shares of the heat and of the medians.", "An element's sites are numbered in the order in which the structure lists them.", "The heat capacity and the diffusivity too are the vibrations' alone.", "Wavevectors q are in the reciprocal axes of the conventional cell.", "The remaining notes are on the crystal's structure and ground state.", "r²SCAN+U can choose the wrong magnetic order, or give one to a crystal that really has none.", "A U can give moments to a compound with one d electron that really has none, as it does the metal SrVO₃, and VO₂, whose ions really pair."], "caution": "The crystal's structure or ground state is in some doubt; see the notes after the results.", "structure": {"cell": {"a": 6.426, "b": 8.319, "c": 10.155, "beta": 105.02}, "sites": [["Ga", "8f", 0.0394, 0.1777, 0.4899], ["V", "8f", 0.2394, 0.4756, 0.1973], ["O", "4e", 0, 0.4998, 0.25], ["O", "8f", 0.053, 0.0263, 0.6313], ["O", "8f", 0.1882, 0.2969, 0.1085], ["O", "8f", 0.2231, 0.3423, 0.5915]], "relaxed_in": "r²SCAN+U (U = 1 eV on V)", "starting_structure": "a calculated one from the Alexandria database"}, "values": {"conductivity_W_per_m_K": 3.2, "conductivity_by_axis_W_per_m_K": {"a": 3.3, "b": 3.1, "c": 3.3}, "principal_conductivities_W_per_m_K": [3.1, 3.1, 3.4], "isotopically_pure_conductivity_W_per_m_K": 3.2, "conductivity_in_100_nm_grains_W_per_m_K": 2.6, "conductivity_by_axis_within_one_100_nm_grain_W_per_m_K": {"a": 2.8, "b": 2.5, "c": 2.7}, "frequency_below_which_heat_is_carried_in_100_nm_grains_cm-1": {"50%": 78, "90%": 320}, "percent_of_heat_by_the_lowest_three_branches_in_100_nm_grains": 51, "lattice_thermal_diffusivity_mm2_per_s": 1.3, "isochoric_heat_capacity_MJ_per_m3_K": 2.57, "heat_carriers": {"median_free_path_nm": 15, "median_speed_km_per_s": 3.0, "median_lifetime_ps": 4.6, "percent_of_heat_capacity_that_carries_half_the_heat": 0.73}, "frequency_below_which_heat_is_carried_cm-1": {"50%": 61, "90%": 260}, "percent_of_heat_by_frequency_cm-1": {"0 to 50": 33, "50 to 100": 37, "100 to 150": 11, "150 to 200": 6, "200 to 250": 3, "250 to 300": 2, "300 to 350": 2, "350 to 400": 2, "400 to 450": 1, "over 450": 4}, "percent_of_heat_by_branch": {"1": 19, "2": 27, "3": 16, "4": 5, "5": 3, "6": 3, "7 to 66": 28}, "modes_that_carry_the_most_heat": [{"branch": 3, "at": "q = (0, 0, 1/5)", "equivalent_wavevectors": 2, "frequency_cm-1": 51, "speed_km_per_s": 6.9, "lifetime_ps": 14, "percent_of_heat": 3.9}, {"branch": 2, "at": "q = (1/7, 0, 0)", "equivalent_wavevectors": 2, "frequency_cm-1": 28, "speed_km_per_s": 3.6, "lifetime_ps": 42, "percent_of_heat": 3.7}, {"branch": 2, "at": "q = (0, 1/5, 0)", "equivalent_wavevectors": 2, "frequency_cm-1": 30, "speed_km_per_s": 3.7, "lifetime_ps": 33, "percent_of_heat": 3.4}, {"branch": 2, "at": "q = (1/7, 1/5, 0)", "equivalent_wavevectors": 4, "frequency_cm-1": 35, "speed_km_per_s": 3.1, "lifetime_ps": 26, "percent_of_heat": 3.0}, {"branch": 1, "at": "q = (0, 1/5, 1/5)", "equivalent_wavevectors": 4, "frequency_cm-1": 36, "speed_km_per_s": 3.3, "lifetime_ps": 21, "percent_of_heat": 2.7}, {"branch": 3, "at": "q = (0, 1/5, 0)", "equivalent_wavevectors": 2, "frequency_cm-1": 55, "speed_km_per_s": 6.6, "lifetime_ps": 8.3, "percent_of_heat": 2.7}, {"branch": 2, "at": "q = (0, 0, 1/5)", "equivalent_wavevectors": 2, "frequency_cm-1": 24, "speed_km_per_s": 3.6, "lifetime_ps": 35, "percent_of_heat": 2.6}, {"branch": 1, "at": "q = (0, 1/5, 0)", "equivalent_wavevectors": 2, "frequency_cm-1": 23, "speed_km_per_s": 3.0, "lifetime_ps": 36, "percent_of_heat": 2.3}], "heat_capacity_weighted_anharmonic_linewidth_percent_of_frequency": 3.8, "cubic_forces_at_classical_thermal_displacements_percent_of_harmonic": 16, "four_phonon_percent_of_heat_carrying_phonons_scattering": 9, "tunnelling_percent_of_conductivity": 23}, "ground_state": {"method": "r²SCAN+U", "program": "dft", "energy_above_hull_meV_per_atom": 77, "magnetic_order": "ferromagnetic", "kind_of_order_is_decided_in_this_method": false}, "notes_on_the_results": {"notes": ["The direction of the lowest principal value lies 31° from the normal to a and b.", "The conductivity would be 8% higher without four-phonon scattering, and unchanged in the relaxation-time approximation.", "Our own correction for the longest sound waves, which phono3py's mesh samples poorly, gives 12% of the conductivity.", "The grains' walls are taken to scatter every phonon. The conductivity in grains includes 0.74 W/(m K) of tunnelling, which was calculated again with the walls' scattering added to the modes' widths. The values by axis within one grain include tunnelling.", "Tunnelling isn't calculated again for the mean values without four-phonon scattering and with one isotope of each element, but is held at 0.74 W/(m K).", "By the fitted force constants, the lowest optical mode at Γ is 61 cm⁻¹, moving the atoms mostly along b, with 49% of its kinetic energy on Ga, 38% on O (19% on O3 and 10% on O4) and 13% on V; and the lowest mode of the waves that double the cell, at q = (1/2, 1/2, 0), is 38 cm⁻¹, with 43% of its kinetic energy on Ga, 40% on O (18% on O3) and 18% on V. Under 40 cm⁻¹ the fit can be off by tens of cm⁻¹, and can hide a weak instability. A mode can be low because its atoms are heavy, so these shares needn't show which atom is held most loosely.", "A separate calculation of its harmonic spectrum, by frozen waves, found no imaginary mode at its own wavevectors.", "The remaining notes are on the crystal's structure and ground state.", "The magnetic order is undecided, since the lowest states are too close to rank with confidence.", "The gap depends on the order: in r²SCAN+U and on the same k-points, another state, with opposed spins and no net moment, has a gap that is 0.25 eV wider."]}, "run_times": {"this_property": ["Drawing of randomly displaced supercells: 3 s on 4 vCPUs (AMD EPYC).", "r²SCAN+U single point, 74 runs (spin-polarised): from 29 s (66 atoms, 2×2×2 k-mesh) to 4.0 min (110 atoms, 18 k-points) on 16 vCPUs, summing to 92 min.", "PBEsol+U single point, 4 runs (22 atoms, spin-polarised): from 9 s (24 k-points, light settings) to 17 s (45 k-points) on 4 vCPUs (AMD EPYC), summing to 52 s.", "PBEsol+U single point, 2 runs (22 atoms, spin-polarised): 17 s (144 k-points) and 20 s (192 k-points) on 16 vCPUs (AMD EPYC).", "PBEsol+U search for the lowest filling of the orbitals, 2 runs (22 atoms, 12 k-points, spin-polarised, light settings): 10 to 85 s each on 4 vCPUs (AMD EPYC).", "PBEsol+U relaxation (22 atoms, 72 k-points, spin-polarised, 7 steps): 25 s on 16 vCPUs (AMD EPYC).", "PBEsol+U single point with band energies, 2 runs (22 atoms, 144 k-points, spin-polarised): 18 s (bands at 32 k-points) and 29 s (bands at 166 k-points) on 16 vCPUs (AMD EPYC).", "PBEsol+U DFPT permittivity and Born charges with their ground state (22 atoms, 96 k-points, further k-points of its own for the field's response, spin-polarised): 87 s on 16 vCPUs (AMD EPYC).", "phono3py and FourPhonon, phonon Boltzmann transport with three-phonon scattering and randomly sampled four-phonon processes, after a fit of force constants to given forces (22 atoms, 350 three-phonon q-points): 19 min on 16 vCPUs (Intel Xeon).", "Together these used 31 vCPU-hours."]}}